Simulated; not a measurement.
{"formula": "KPb2NpO6", "space_group": "C2/m", "property": "Bader charges", "method": {"name": "r²SCAN, with Bader's analysis of the density", "program": "our DFT code", "known_error": "In our tests on over 100 crystals, our DFT code's and VASP's mean charges of an element differed by 0.01 e in the median, and by about 0.3 e at most, in perchlorates, where our DFT code's match a calculation with all the electrons."}, "notes": ["Sites are numbered by element in the order of the structure's list, and are given only where an element's atoms differ by 0.05 e or more.", "A Bader charge is not an oxidation state: in a salt it's usually smaller, and in an alloy it also counts how the atoms share the space.", "Our own script averages the atoms' charges, and gives any maximum of the density on a bond between two like atoms of a non-metal or metalloid to those atoms.", "The values leave out spin–orbit coupling.", "The remaining notes are on the crystal's structure and ground state.", "Where empty 5f levels set the gap, that in r²SCAN can be far narrower than a hybrid functional's, and we haven't tested it against measurement.", "With spin–orbit coupling a gap in r²SCAN is usually too narrow, so it needn't be nearer the real one than the gap without."], "values": {"mean_charges_e": {"K": 0.87, "Pb": 1.37, "Np": 2.89, "O": -1.08}, "charges_of_unlike_sites_e": {"O1": -0.96, "O2": -1.14}, "mean_basin_volumes_Å3": {"K": 20.3, "Pb": 26.2, "Np": 13.3, "O": 15.9}}, "structure": {"cell": {"a": 10.681, "b": 5.951, "c": 6.746, "beta": 122.19}, "sites": [["K", "2a", 0, 0, 0], ["Pb", "4i", 0.2456, 0, 0.6738], ["Np", "2d", 0, 0.5, 0.5], ["O", "4i", 0.322, 0, 0.2137], ["O", "8j", 0.0914, 0.2596, 0.3809]], "relaxed_in": "r²SCAN", "starting_structure": "a calculated one from the Alexandria database"}, "ground_state": {"method": "r²SCAN", "program": "our DFT code", "energy_above_hull_meV_per_atom": 82, "magnetic_order": "none"}, "notes_on_the_results": {"notes": ["The remaining notes are on the crystal's structure and ground state.", "The crystal's relaxation began in space group P1 with 10 atoms in the primitive cell, and ended within 0.03 Å of the higher symmetry of space group C2/m."]}, "run_times": {"this_property": ["Our DFT code, r²SCAN single point with Bader charges (10 atoms, 240 k-points): 18 s on 16 vCPUs (Intel Xeon)."]}}